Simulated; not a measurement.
{"formula": "Ac2GeCl2", "space_group": "P-3m1", "property": "lattice thermal conductivity", "of": {"temperature_K": 600}, "method": {"name": "the phonons' Boltzmann equation with three-phonon, four-phonon and isotope scattering, and wave-like tunnelling between branches, on forces from r²SCAN+rVV10", "program": "The DFT code, phono3py 4.13 and FourPhonon 1.3, with our own scripts for the force constants", "known_error": "In our test of r²SCAN near 300 K on 7 crystals with such strongly damped phonons, it was typically a factor of 1.4 from the measured value, and mostly too low."}, "notes": ["The crystal is taken as perfectly ordered, and any mixing of its elements on one kind of site, as in a solid solution, would usually lower the conductivity, and greatly if their masses differ widely.", "The conductivity is a mean over directions, for the perfect lattice as it is at 0 K, whether or not that survives to this temperature.", "The force constants were fitted to the forces in 114 randomly displaced supercells, with Born charges found by perturbation theory with r²SCAN.", "The strongest bonds set the cubic forces' share, which says little of a loosely held atom.", "The carriers' medians are weighted by the heat that each mode carries, and that of the free path needn't be the product of the other two. These medians follow whichever modes still carry the heat, so more scattering can raise them.", "Branches are counted from the lowest at each wavevector.", "The phonons' mesh has 2,601 wavevectors, and a listed mode's share of the heat is that of all its equivalent wavevectors together. The modes nearest Γ also stand for the longer waves that the mesh misses, so their shares, and those of the lowest frequencies, depend on the mesh.", "Tunnelling between branches is in the conductivity, and is left out of the shares of the heat and of the medians.", "Ac is taken as one isotope, and the defects that radioactive decay leaves in a real crystal, which lower its conductivity, are left out.", "Wavevectors q are in the reciprocal axes of the conventional cell.", "The vibrations are calculated without spin–orbit coupling, which can shift them with such heavy atoms."], "caution": "Some of these results are doubtful; see the notes after them.", "structure": {"cell": {"a": 4.711, "c": 8.174}, "sites": [["Ac", "2d", "1/3", "2/3", 0.2101], ["Ge", "1a", 0, 0, 0], ["Cl", "2d", "1/3", "2/3", 0.6165]], "relaxed_in": "r²SCAN+rVV10", "starting_structure": "a calculated one from the Alexandria database"}, "values": {"conductivity_W_per_m_K": 1.3, "conductivity_by_axis_W_per_m_K": {"a": 1.5, "b": 1.5, "c": 0.97}, "isotopically_pure_conductivity_W_per_m_K": 1.3, "conductivity_in_100_nm_grains_W_per_m_K": 0.98, "conductivity_by_axis_within_one_100_nm_grain_W_per_m_K": {"a": 1.1, "b": 1.1, "c": 0.72}, "frequency_below_which_heat_is_carried_in_100_nm_grains_cm-1": {"50%": 43, "90%": 101}, "percent_of_heat_by_the_lowest_three_branches_in_100_nm_grains": 75, "lattice_thermal_diffusivity_mm2_per_s": 1.0, "isochoric_heat_capacity_MJ_per_m3_K": 1.31, "heat_carriers": {"median_free_path_nm": 20, "median_speed_km_per_s": 1.9, "median_lifetime_ps": 9.4, "percent_of_heat_capacity_that_carries_half_the_heat": 0.93}, "frequency_below_which_heat_is_carried_cm-1": {"50%": 35, "90%": 93}, "percent_of_heat_by_frequency_cm-1": {"0 to 20": 26, "20 to 40": 32, "40 to 60": 20, "60 to 80": 8, "80 to 100": 6, "100 to 120": 2, "120 to 140": 2, "over 140": 4}, "percent_of_heat_by_branch": {"1": 23, "2": 27, "3": 31, "4": 4, "5": 3, "6": 5, "7 to 15": 7}, "modes_that_carry_the_most_heat": [{"branch": 3, "at": "q = (1/17, 0, 0)", "equivalent_wavevectors": 6, "frequency_cm-1": 18, "speed_km_per_s": 3.7, "lifetime_ps": 55, "percent_of_heat": 6.7}, {"branch": 1, "at": "q = (1/17, 0, 0)", "equivalent_wavevectors": 6, "frequency_cm-1": 10, "speed_km_per_s": 2.0, "lifetime_ps": 96, "percent_of_heat": 3.4}, {"branch": 3, "at": "q = (1/17, 0, 1/9)", "equivalent_wavevectors": 6, "frequency_cm-1": 25, "speed_km_per_s": 3.6, "lifetime_ps": 32, "percent_of_heat": 3.3}, {"branch": 2, "at": "q = (0, 1/17, 1/9)", "equivalent_wavevectors": 6, "frequency_cm-1": 14, "speed_km_per_s": 2.0, "lifetime_ps": 79, "percent_of_heat": 2.6}, {"branch": 2, "at": "q = (1/17, 0, 0)", "equivalent_wavevectors": 6, "frequency_cm-1": 11, "speed_km_per_s": 2.3, "lifetime_ps": 52, "percent_of_heat": 2.5}, {"branch": 3, "at": "q = (1/17, 1/17, 1/9)", "equivalent_wavevectors": 12, "frequency_cm-1": 35, "speed_km_per_s": 3.5, "lifetime_ps": 13, "percent_of_heat": 2.0}, {"branch": 3, "at": "q = (0, 1/17, 1/9)", "equivalent_wavevectors": 6, "frequency_cm-1": 25, "speed_km_per_s": 3.6, "lifetime_ps": 18, "percent_of_heat": 1.8}, {"branch": 3, "at": "q = (1/17, 1/17, 0)", "equivalent_wavevectors": 6, "frequency_cm-1": 30, "speed_km_per_s": 3.6, "lifetime_ps": 20, "percent_of_heat": 1.8}], "heat_capacity_weighted_anharmonic_linewidth_percent_of_frequency": 5.5, "cubic_forces_at_classical_thermal_displacements_percent_of_harmonic": 29, "four_phonon_percent_of_heat_carrying_phonons_scattering": 12, "tunnelling_percent_of_conductivity": 8}, "ground_state": {"method": "r²SCAN+rVV10", "program": "dft", "energy_above_hull_meV_per_atom": 0, "magnetic_order": "none"}, "notes_on_the_results": {"notes": ["The conductivity would be 13% higher without four-phonon scattering, and unchanged in the relaxation-time approximation.", "Our own correction for the longest sound waves, which phono3py's mesh samples poorly, gives 10% of the conductivity.", "The grains' walls are taken to scatter every phonon. The conductivity in grains includes 0.10 W/(m K) of tunnelling, which was calculated again with the walls' scattering added to the modes' widths. The values by axis within one grain include tunnelling.", "Tunnelling isn't calculated again for the mean values without four-phonon scattering and with one isotope of each element, but is held at 0.10 W/(m K).", "By the fitted force constants, the lowest optical mode at Γ is 66 cm⁻¹, moving the atoms mostly perpendicular to c, with 97% of its kinetic energy on Ac; and the lowest mode of the waves that double the cell, at A, is 35 cm⁻¹, moving the atoms mostly perpendicular to c, with 85% of its kinetic energy on Ac and 11% on Ge. Under 40 cm⁻¹ the fit can be off by tens of cm⁻¹, and can hide a weak instability. A mode can be low because its atoms are heavy, so these shares needn't show which atom is held most loosely.", "At 600 K its phonons are strongly damped. Heat then also shifts their frequencies, which is left out, and can change the value by a third or more.", "A separate calculation of its harmonic spectrum, by frozen waves, found no imaginary mode at its own wavevectors.", "The remaining notes are on the crystal's structure and ground state.", "At its size, the gap in r²SCAN+rVV10 is typically 20 to 40% too narrow, by our tests, and can be under half the real one."]}, "run_times": {"this_property": ["Drawing of randomly displaced supercells: 1 s on 4 vCPUs (AMD EPYC).", "r²SCAN+rVV10 single point, 56 runs: from 28 s (30 atoms, 2×2×2 k-mesh) to 2.4 min (30 atoms, 18 k-points) on 16 vCPUs, summing to 68 min.", "r²SCAN+rVV10 single point, 62 runs: from 2.0 min (20 atoms, 2×2×2 k-mesh) to 6.0 min (25 atoms, 8 k-points) on 4 vCPUs (Intel Xeon), summing to 3.5 h.", "r²SCAN DFPT permittivity and Born charges with their ground state (5 atoms, 196 k-points, 864-point k-mesh for the field's response in a reduced basis, 2,592-point k-mesh for the sum of the electric susceptibility): 3.6 min on 16 vCPUs (Intel Xeon).", "phono3py and FourPhonon, phonon Boltzmann transport with three-phonon scattering and randomly sampled four-phonon processes, after a fit of force constants to given forces (5 atoms, 2,601 three-phonon q-points): 1.9 min on 16 vCPUs (AMD EPYC).", "Together these used 33 vCPU-hours."]}}